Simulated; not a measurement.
{"formula": "DyZn12", "space_group": "I4/mmm", "property": "phonon-limited electrical resistivity", "method": {"name": "Harmonic phonons and their coupling to the electrons by linear response in r²SCAN, without spin–orbit coupling, and then the Boltzmann equation, whose result our own script scales to the converged plasma energy", "program": "our DFT code", "known_error": "In our tests it gave 0.35 to 1.6 times the measured resistivities of 37 compounds, and typically 0.85 times, but no crystal in those tests has 4f moments."}, "notes": ["The mesh of phonons stands for a supercell 15 Å wide. The electrons' smearing of 0.4 eV, with which the phonons were calculated, can hide a weak charge-density wave. For the sums over the Fermi surface, the phonons and their coupling were interpolated onto a much denser mesh.", "The resistivity that is given without an axis is the inverse of the conductivity's mean over directions, the mean free path is a mean too, and the plasma energy a root mean square.", "The 4f moments of Dy, which would scatter the carriers too, are left out.", "In our tests on 20 superconductors, λ in r²SCAN was typically 1.5 times the value inferred from experiment.", "The remaining notes are on the crystal's structure and ground state.", "Dy is calculated as trivalent, with its 4f electrons held in the core, so their moment and levels are left out. Its PAW file is pslibrary's, regenerated with an added f projector that was set by agreement with VASP."], "caution": "Some of these results are doubtful; see the notes after them.", "values": {"resistivity_300K_microohm_cm": 10, "resistivity_by_axis_300K_microohm_cm": {"a": 13, "c": 7.0}, "resistivity_rise_300K_percent_per_K": 0.35, "resistivity_77K_microohm_cm": 1.9, "resistivity_of_8nm_wire_along_best_of_three_axes_300K_microohm_cm": 15, "current_weighted_mean_free_path_300K_nm": 17, "drude_lifetime_300K_fs": 14, "electronic_thermal_conductivity_by_wiedemann_franz_300K_W_per_m_K": 73, "plasma_energy_eV": 5.9, "plasma_energy_by_axis_eV": {"a": 5.1, "c": 7.2}, "root_mean_square_fermi_speed_1e6_m_per_s": 1.08, "states_of_both_spins_at_fermi_level_per_eV_per_atom": 0.17, "electron_phonon_coupling_lambda": 0.28, "transport_electron_phonon_coupling": 0.3, "phonon_energy_below_which_half_of_the_transport_coupling_lies_meV": 12, "phonon_energy_below_which_half_of_the_resistivity_at_77K_lies_meV": 10}, "structure": {"cell": {"a": 8.745, "c": 5.115}, "sites": [["Dy", "2a", 0, 0, 0], ["Zn", "8f", 0.25, 0.25, 0.25], ["Zn", "8i", 0.3544, 0, 0], ["Zn", "8j", 0.2823, 0.5, 0]], "relaxed_in": "r²SCAN", "starting_structure": "a calculated one from the Materials Project"}, "ground_state": {"method": "r²SCAN", "program": "our DFT code", "energy_above_hull_meV_per_atom": 0, "magnetic_order_without_4f_moments": "none"}, "notes_on_the_results": {"notes": ["In μΩ cm, the resistivity is 1207 times the transport coupling, λ_tr, over the square of the plasma energy in eV, times 0.97 for how fully 300 K excites the phonons, and times 1.00 for the rest: the current favours the states that scatter least, and the bands change within kT of the Fermi level. The rise with temperature and the value at 77 K are by Ziman's formula, which at 77 K lay 10 to 80% above the full Boltzmann equation in our tests.", "The wire is a square one along c, the best of three directions at right angles, whose walls scatter every electron diffusely. Wires in other directions may differ: in our two tests on cubic metals, they gave up to 7% more in NiAl, and about twice as much in ReO₃.", "The mean free path isn't scaled to the converged plasma energy, and its convergence with the mesh for the Fermi surface wasn't checked. With an eighth of the points on the mesh for the Fermi surface, the resistivity comes out within 1%, and the wire's differs by under 1%. The full mesh's density of states is within 3% of the converged one. The phonons' own mesh wasn't refined. The phonons were calculated directly at none of the wavevectors that would double the primitive cell, so an instability there could be missed."]}, "run_times": {"this_property": ["Our DFT code, r²SCAN single point, 2 runs (13 atoms): 7 s (45 k-points) and 19 s (500 k-points) on 4 vCPUs (AMD EPYC).", "Our DFT code, r²SCAN relaxation (13 atoms, 180 k-points, 5 steps): 11 s on 16 vCPUs (AMD EPYC).", "Our DFT code, r²SCAN DFPT electron–phonon coupling with its ground state, Boltzmann resistivity and Eliashberg equations (13 atoms, 6×6×6 k-mesh, 3×3×3 q-mesh, 16×16×16 fine k- and q-mesh): 35 min on 60 vCPUs (Intel Xeon).", "Together these used 35 vCPU-hours."]}}